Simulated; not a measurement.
{"formula": "CsAgUS3", "space_group": "Cmcm", "property": "a calculation that gave no result", "of": {"calculation": "the dielectric response"}, "method": {"name": "the dielectric response, for the crystal as relaxed in r²SCAN+rVV10", "program": "dft"}, "notes": ["Perturbation theory here doesn't take r²SCAN+rVV10 with spin. So this calculation moves atoms for the vibrations and the Born charges, and takes the electronic permittivity from HSE06, or failing that from PBEsol. It also repeats the whole in PBEsol, for comparison.", "The remaining notes are on the crystal's structure and ground state.", "A partly filled 5f shell has several states in r²SCAN, and a calculation can end in one that is up to 0.1 eV per atom above the lowest, with another gap and another ranking of the magnetic orders.", "The ground state's moments on uranium are the spins alone, without the orbital moments that spin–orbit coupling brings. The real moments on uranium, and their order, may be quite different, or they may vanish.", "r²SCAN puts the filled 5f levels of uranium too high and the empty ones too low, so the real gap may be much wider than r²SCAN's.", "The ground state's two gaps alone don't show whether spin–orbit coupling has inverted the bands.", "With spin–orbit coupling a gap in r²SCAN+rVV10 is usually too narrow, unless the bands are inverted, so it needn't be nearer the real one than the gap without.", "r²SCAN+rVV10 can choose the wrong magnetic order, or give one to a crystal that really has none."], "caution": "The crystal's structure or ground state is in some doubt; see the notes after the results.", "structure": {"cell": {"a": 4.098, "b": 15.137, "c": 10.534}, "sites": [["Cs", "4c", 0, 0.2593, 0.25], ["Ag", "4c", 0, 0.5461, 0.25], ["U", "4a", 0, 0, 0], ["S", "4c", 0, 0.9464, 0.25], ["S", "8f", 0, 0.3816, 0.5393]], "relaxed_in": "r²SCAN+rVV10", "starting_structure": "a measured one from the Crystallography Open Database"}, "ground_state": {"method": "r²SCAN+rVV10", "program": "dft", "energy_above_hull_meV_per_atom": 0, "magnetic_order": "ferromagnetic", "kind_of_order_is_decided_in_this_method": false}, "notes_on_the_results": {"notes": ["The electrons, or their response, did not reach self-consistency.", "The remaining notes are on the crystal's structure and ground state.", "The magnetic order is undecided, since the lowest states are too close to rank with confidence."]}, "run_times": {"this_calculation": ["r²SCAN+rVV10 finite-difference Γ-point phonons with their ground state, with its SCF unconverged, 2 runs (12 atoms, 120 k-points, spin-polarised): 2.6 to 5.3 min each on 16 vCPUs (AMD EPYC)."]}}